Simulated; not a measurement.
{"formula": "RbGaO2", "space_group": "I-42d", "property": "effective masses", "method": {"name": "r²SCAN without spin–orbit coupling or phonons, as the bare bands' conductivity masses, averaged over each edge's carriers at 300 K", "program": "The DFT code and BoltzTraP2 26.3.1", "known_error": "We have no test on bands as narrow as its holes', whose masses depend strongly on the functional, and whose real carriers often hop as small polarons, while in our tests the electrons' masses of 12 semiconductors were 8% off HSE06's."}, "notes": ["A carrier's mass is the harmonic mean over directions.", "The distance to the next band is the least at one k-point, among the states within 0.1 eV of the edge.", "Coordinates of k are in the reciprocal axes of the conventional cell.", "The remaining notes are on the crystal's structure and ground state.", "The gap in r²SCAN is typically 20 to 30% too narrow, by our tests."], "structure": {"cell": {"a": 5.779, "c": 7.777}, "sites": [["Rb", "4a", 0, 0, 0], ["Ga", "4b", 0, 0, 0.5], ["O", "8d", 0.3935, 0.25, 0.125]], "relaxed_in": "r²SCAN", "starting_structure": "a calculated one from the Open Quantum Materials Database"}, "values": {"electron_mass_mₑ": 0.38, "electron_masses_by_direction_mₑ": {"in the ab plane": 0.38, "along c": 0.37}, "electron_density_of_states_mass_mₑ": 0.37, "effective_density_of_conduction_states_at_300_K_per_cm3": 5.6e+18, "conduction_bottom_at": "Γ", "distance_to_the_next_conduction_band_eV": 3.19, "hole_mass_mₑ": 5.0, "hole_masses_by_direction_mₑ": {"in the ab plane": 5.1, "along c": 4.7}, "hole_density_of_states_mass_mₑ": 9.2, "effective_density_of_valence_states_at_300_K_per_cm3": 7e+20, "valence_top_at": "near k = (0.12, 0.13, 0)", "distance_to_the_next_valence_band_eV": 0.0}, "ground_state": {"method": "r²SCAN", "program": "dft", "energy_above_hull_meV_per_atom": 0, "magnetic_order": "none"}, "run_times": {"this_property": ["r²SCAN single point with band energies, 2 runs (8 atoms, 75 k-points): 10 s (bands at 46 k-points) and 11 s (bands at 50 k-points) on 4 vCPUs (Intel Xeon).", "r²SCAN single point with band energies, 4 runs (8 atoms, 75 k-points): from 11 s (bands at 238 k-points) to 14 s (bands at 320 k-points) on 16 vCPUs (Intel Xeon), summing to 50 s.", "BoltzTraP2, band interpolation and Boltzmann transport (8 atoms, 6 bands, 551 irreducible k-points): 21 s on 4 vCPUs (AMD EPYC).", "Together these used 16 vCPU-minutes."]}}